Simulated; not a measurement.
{"material": "amorphous Hf₂Y₂O₇ on 4H-SiC", "family": "amorphous insulators on GaN and silicon carbide", "design": {"channel": "4H-SiC", "host": "Y", "guest": "Hf", "share": 0.5, "nitrogen": 0}, "what": "one cell of amorphous Hf₂Y₂O₇", "formula": "Hf18Y18O63", "method": "Quenched from the melt with the learned potential PET-MAD, which also gave the vibrations, and relaxed with its cell in r²SCAN (our DFT code). The gap with vibrations is from one snapshot, so its difference from the gap at rest is noisy. A gap is at Γ. It passes over one filled level for every 20 anions, and up to as many empty ones that are spread over fewer than ten atoms. The optical permittivity is from r²SCAN in VASP.", "check_against_measurements": {"summary": "Barriers for holes were compared with 18 photoemission values from three groups, mostly of simple oxides on GaN. A change of insulator within one group's values was 0.63 eV off, against 1.03 eV for predicting no change, but among the metal oxides alone it was hardly better than predicting no change. Barriers for electrons failed the same check (1.6 eV off, no better than no change), and oxynitrides, the interface's own dipole and the other properties are unchecked.", "properties": {"barrier for holes": {"bar": "missed, with an error in a change of 0.63 eV, where 0.5 was allowed and predicting no change gives 1.03", "least_change_taken_as_resolved": "0.65 eV"}}, "failed": {"barrier for electrons": "an error in a change of 1.63 eV, against a bar of 0.50 and 1.60 for predicting no change"}}, "known_limit": "Against 12 measured cases on GaN and SiC, ten of this method's conduction edges were within about 0.8 eV, as often high as low. MgO's was about 3 eV too low, and that of an oxide of Al and Ti 1.5 eV too high. So a change in the barrier for electrons between insulators was no better than predicting none.", "caveats": ["By our own rule, a cell is partly crystallised if its cations' strongest Bragg peak is over half a perfect crystal's. Glassy ones have 0.15 to 0.4 of it, and some lie between.", "The hybrid's gaps of these glasses can miss those of real films by about 2 eV either way. Silica's is 9.9 eV against a measured 8.9 (Afanas'ev and Stesmans, 2000), and MgO's barriers on GaN are 2.3 eV for holes and 0.1 for electrons, against a measured 1.2 and 2.8 (Supardan and colleagues, 2019)."], "quench_ps": 13.8, "partly_crystallised": false, "density_g_cm3": 7.275, "optical_permittivity_zz": 4.022, "gap_ev": {"r2scan": 4.697, "hse06": 5.717, "dielectric_dependent_pbe0": 6.449, "dielectric_dependent_pbe0_with_vibrations": 6.351}, "cations": {"Hf": {"anions_around": 6.222, "median_bond_angstrom": 2.099}, "Y": {"anions_around": 7.056, "median_bond_angstrom": 2.308}}, "largest_force_left_ev_angstrom": 0.038, "structure_from_learned_potential": {"lattice_angstrom": [[10.999, 0.0, 0.0], [0.0, 10.999, 0.0], [0.0, 0.0, 10.999]], "sites_fractional": [["O", 0.6221, 0.6913, 0.5034], ["Hf", 0.8174, 0.137, 0.0779], ["Hf", 0.3902, 0.9347, 0.0195], ["Hf", 0.5737, 0.9747, 0.2803], ["O", 0.3702, 0.7482, 0.0666], ["O", 0.0335, 0.6338, 0.4896], ["O", 0.832, 0.7654, 0.576], ["Hf", 0.9907, 0.9066, 0.2528], ["Hf", 0.2297, 0.6115, 0.7572], ["Y", 0.8353, 0.6353, 0.4125], ["O", 0.9952, 0.794, 0.0751], ["O", 0.9535, 0.4677, 0.3285], ["Hf", 0.1597, 0.1138, 0.0423], ["Y", 0.3255, 0.3163, 0.4939], ["O", 0.8501, 0.0246, 0.224], ["O", 0.3128, 0.3467, 0.8416], ["O", 0.408, 0.7098, 0.6748], ["O", 0.6048, 0.6588, 0.0226], ["Y", 0.5488, 0.2783, 0.2088], ["O", 0.6307, 0.0935, 0.161], ["Y", 0.7655, 0.2766, 0.7551], ["Hf", 0.6667, 0.983, 0.8493], ["O", 0.3759, 0.5684, 0.8703], ["O", 0.8948, 0.7136, 0.8373], ["O", 0.2842, 0.0597, 0.6757], ["Y", 0.7685, 0.6186, 0.7175], ["O", 0.8153, 0.4581, 0.8382], ["Y", 0.8284, 0.1154, 0.4098], ["O", 0.1185, 0.0555, 0.2195], ["Hf", 0.8288, 0.4095, 0.2132], ["O", 0.1754, 0.2957, 0.631], ["O", 0.0066, 0.9687, 0.7053], ["Y", 0.9688, 0.5591, 0.9359], ["O", 0.9823, 0.0807, 0.0043], ["O", 0.6119, 0.8031, 0.229], ["O", 0.2077, 0.5776, 0.1596], ["O", 0.7512, 0.1416, 0.8996], ["Hf", 0.5032, 0.7226, 0.8725], ["O", 0.326, 0.5015, 0.6198], ["O", 0.3793, 0.6399, 0.3726], ["O", 0.828, 0.5477, 0.0862], ["O", 0.2175, 0.1629, 0.4247], ["Y", 0.0915, 0.1162, 0.5939], ["O", 0.0867, 0.3992, 0.9644], ["O", 0.5816, 0.3339, 0.8427], ["O", 0.6864, 0.23, 0.5613], ["Hf", 0.3533, 0.1663, 0.8058], ["O", 0.8094, 0.4781, 0.5582], ["O", 0.6838, 0.9735, 0.4337], ["Hf", 0.6706, 0.8549, 0.577], ["O", 0.9867, 0.9674, 0.4287], ["O", 0.591, 0.5718, 0.8006], ["Y", 0.0293, 0.823, 0.5729], ["O", 0.0816, 0.5039, 0.7336], ["O", 0.4957, 0.3634, 0.3822], ["O", 0.7126, 0.3119, 0.089], ["O", 0.5566, 0.4683, 0.5919], ["O", 0.3681, 0.8566, 0.8456], ["O", 0.559, 0.8908, 0.97], ["Hf", 0.464, 0.4331, 0.7537], ["O", 0.1807, 0.4173, 0.4016], ["O", 0.1731, 0.7701, 0.7054], ["O", 0.1655, 0.1583, 0.8577], ["O", 0.4766, 0.0949, 0.4042], ["O", 0.8693, 0.7714, 0.2777], ["Y", 0.7689, 0.7641, 0.0969], ["Y", 0.0959, 0.2654, 0.2926], ["Y", 0.1771, 0.6094, 0.352], ["Y", 0.2679, 0.9917, 0.3488], ["O", 0.5139, 0.0735, 0.7821], ["Hf", 0.5456, 0.1037, 0.5861], ["Y", 0.656, 0.4688, 0.9748], ["O", 0.4769, 0.4454, 0.1113], ["Hf", 0.1049, 0.3229, 0.8009], ["O", 0.2216, 0.8888, 0.5093], ["Hf", 0.4598, 0.6145, 0.5313], ["O", 0.7968, 0.9215, 0.9704], ["Hf", 0.324, 0.8823, 0.6628], ["O", 0.3575, 0.1114, 0.9856], ["O", 0.9578, 0.2632, 0.7143], ["Hf", 0.6626, 0.3903, 0.4604], ["O", 0.6997, 0.5117, 0.316], ["O", 0.442, 0.2515, 0.6492], ["O", 0.1552, 0.8055, 0.265], ["O", 0.9763, 0.233, 0.4612], ["O", 0.6432, 0.803, 0.7617], ["O", 0.1525, 0.6514, 0.9261], ["Y", 0.9812, 0.8998, 0.891], ["O", 0.4892, 0.9204, 0.5783], ["O", 0.4044, 0.9591, 0.2056], ["O", 0.2231, 0.2659, 0.1323], ["Y", 0.4877, 0.6437, 0.193], ["Y", 0.277, 0.4347, 0.0352], ["Hf", 0.1793, 0.7453, 0.0822], ["O", 0.9298, 0.2593, 0.1701], ["O", 0.7297, 0.2765, 0.326], ["O", 0.1971, 0.9273, 0.015], ["O", 0.7077, 0.018, 0.6675], ["Y", 0.0154, 0.4226, 0.5398]]}, "structure_after_r2scan": {"lattice_angstrom": [[10.974, -0.008, 0.236], [-0.008, 10.968, -0.155], [0.236, -0.155, 11.046]], "sites_fractional": [["O", 0.6104, 0.6868, 0.4875], ["Hf", 0.8142, 0.1325, 0.0799], ["Hf", 0.3927, 0.9458, 0.0226], ["Hf", 0.5655, 0.9886, 0.284], ["O", 0.3717, 0.7586, 0.0557], ["O", 0.0381, 0.6284, 0.4943], ["O", 0.8241, 0.7597, 0.568], ["Hf", 0.978, 0.8999, 0.2484], ["Hf", 0.2348, 0.6168, 0.7517], ["Y", 0.849, 0.6293, 0.4091], ["O", 0.993, 0.795, 0.0743], ["O", 0.9806, 0.4766, 0.3003], ["Hf", 0.1515, 0.1126, 0.0438], ["Y", 0.3326, 0.2985, 0.4961], ["O", 0.8357, 0.0144, 0.221], ["O", 0.3148, 0.3475, 0.8442], ["O", 0.3876, 0.703, 0.6447], ["O", 0.6012, 0.6636, 0.0296], ["Y", 0.5582, 0.2904, 0.2255], ["O", 0.6228, 0.1009, 0.1598], ["Y", 0.7667, 0.272, 0.7622], ["Hf", 0.6735, 0.979, 0.8415], ["O", 0.3722, 0.5765, 0.8653], ["O", 0.8991, 0.7119, 0.8177], ["O", 0.2891, 0.0616, 0.6813], ["Y", 0.7616, 0.6144, 0.7128], ["O", 0.8125, 0.4597, 0.8347], ["Y", 0.8287, 0.1132, 0.4147], ["O", 0.1044, 0.0536, 0.2193], ["Hf", 0.8418, 0.4109, 0.2049], ["O", 0.1809, 0.2879, 0.6337], ["O", 0.9971, 0.9723, 0.7076], ["Y", 0.9658, 0.5635, 0.9249], ["O", 0.979, 0.0728, 0.0025], ["O", 0.5957, 0.8149, 0.2305], ["O", 0.2341, 0.5856, 0.1504], ["O", 0.753, 0.1375, 0.9026], ["Hf", 0.5022, 0.7255, 0.8819], ["O", 0.3383, 0.484, 0.6235], ["O", 0.366, 0.6375, 0.3696], ["O", 0.8277, 0.5488, 0.0824], ["O", 0.2149, 0.153, 0.421], ["Y", 0.0947, 0.1094, 0.5947], ["O", 0.0859, 0.4082, 0.9675], ["O", 0.5795, 0.3344, 0.8488], ["O", 0.6993, 0.2293, 0.5667], ["Hf", 0.3612, 0.1674, 0.8077], ["O", 0.8237, 0.4768, 0.5531], ["O", 0.6729, 0.9806, 0.4354], ["Hf", 0.6603, 0.8457, 0.5665], ["O", 0.9802, 0.9608, 0.4259], ["O", 0.5912, 0.5732, 0.8166], ["Y", 0.0217, 0.8196, 0.5801], ["O", 0.0905, 0.5018, 0.7358], ["O", 0.501, 0.404, 0.4044], ["O", 0.7188, 0.3148, 0.093], ["O", 0.5831, 0.4788, 0.6097], ["O", 0.3734, 0.8588, 0.8393], ["O", 0.5598, 0.8974, 0.9675], ["Hf", 0.4707, 0.4362, 0.7557], ["O", 0.1876, 0.4088, 0.41], ["O", 0.164, 0.7763, 0.714], ["O", 0.1671, 0.1598, 0.8639], ["O", 0.489, 0.1328, 0.407], ["O", 0.8568, 0.7671, 0.2773], ["Y", 0.757, 0.7715, 0.1023], ["Y", 0.0948, 0.2617, 0.2995], ["Y", 0.1679, 0.5925, 0.3418], ["Y", 0.2403, 0.9748, 0.3422], ["O", 0.524, 0.0768, 0.7813], ["Hf", 0.5553, 0.1024, 0.5864], ["Y", 0.6555, 0.4703, 0.9817], ["O", 0.4784, 0.4462, 0.1187], ["Hf", 0.1107, 0.3215, 0.8069], ["O", 0.2059, 0.9028, 0.5198], ["Hf", 0.4573, 0.5881, 0.5116], ["O", 0.7958, 0.9131, 0.9624], ["Hf", 0.3201, 0.8807, 0.6614], ["O", 0.3566, 0.1173, 0.986], ["O", 0.9624, 0.2675, 0.7232], ["Hf", 0.6788, 0.3898, 0.4719], ["O", 0.7218, 0.5004, 0.3222], ["O", 0.4515, 0.2531, 0.6512], ["O", 0.1444, 0.7997, 0.2623], ["O", 0.9759, 0.2332, 0.4689], ["O", 0.6342, 0.7984, 0.7516], ["O", 0.1479, 0.6607, 0.9211], ["Y", 0.986, 0.8911, 0.8856], ["O", 0.4841, 0.9251, 0.5722], ["O", 0.397, 0.97, 0.2108], ["O", 0.2139, 0.2663, 0.133], ["Y", 0.4649, 0.651, 0.1891], ["Y", 0.28, 0.425, 0.0361], ["Hf", 0.1797, 0.7473, 0.0763], ["O", 0.9313, 0.2484, 0.1736], ["O", 0.7322, 0.2712, 0.3299], ["O", 0.2011, 0.9291, 0.019], ["O", 0.7126, 0.0094, 0.6602], ["Y", 0.027, 0.4182, 0.5554]]}, "run_times": ["r²SCAN and HSE06 on the channel's crystal in our DFT code (8 atoms): 8 s on 16 vCPUs (Intel Xeon).", "melt, quench and vibrations of the glass with PET-MAD, 6 runs (99 atoms): 831 to 927 s each on 4 vCPUs (Intel Xeon).", "r²SCAN relaxation of the glass in our DFT code, 6 runs (99 atoms): 112 to 301 s each on 16 vCPUs (AMD EPYC, Intel Xeon).", "levels of the glass in our DFT code, once with HSE06 and twice with dielectric-dependent PBE0, 6 runs (99 atoms): 342 to 863 s each on 16 vCPUs (AMD EPYC, Intel Xeon).", "melt and quench of the insulator on the channel with PET-MAD, 10 runs (268 atoms): 1,264 to 1,493 s each on 16 vCPUs (AMD EPYC).", "r²SCAN relaxation of the stack in our DFT code, 10 runs (364 atoms): 239 to 1,013 s each on 16 vCPUs (AMD EPYC, Intel Xeon)."]}